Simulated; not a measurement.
{"step": "Ti(CH3)Cl3* + H* → Ti(CH3)Cl2* + HCl*", "covered_by": "H*, 12 in the cell, or 8.8 a nm²", "face": "γ-TiAl(110)", "about": "Part of a network of reactions for the thermal atomic layer deposition of TiAl on itself. The slab was cut from the crystal at rev-vdW-DF2's lattice (a = 2.808, c = 4.064 Å), and is 8.4 Å thick, with its lowest 57% of atoms held and Al outermost. Its indices are those of the usual four-atom cell, whose a is √2 times that one. In rev-vdW-DF2 it had the lowest surface energy, by only 1 to 3%, of 8 endings of 5 low-index faces that aren't polar, each in its smallest cell, at chemical potentials midway between those of the film's equilibria with its two neighbouring solids. In rev-vdW-DF2's tests of this slab with Cl, CO and an adatom, a finer k-mesh than the energies' moved an energy of adsorption by up to 0.02 eV (1.3%), a wider cell (where the site was the same) by 0.02 eV (1.4%), and more held layers by 0.09 eV (6.0%), where the percentages are of those energies' mean size. The film is taken to be this form of the crystal, though it may grow in another, or be amorphous. The clean slab has no moment in rev-vdW-DF2, but r²SCAN+rVV10 has a magnetic state that is 5 meV an atom lower, which isn't used.", "method": "Plane-wave PAW DFT in our DFT code. rev-vdW-DF2 made the structures and vibrations, from starts that learned potentials proposed, and r²SCAN+rVV10, optB88-vdW and RPBE are single points on those structures. optB88-vdW is close kin to rev-vdW-DF2, so their agreement shows little. RPBE has no dispersion, so it binds large fragments too weakly, to the slab and to each other. A star marks what is adsorbed. Energies are electronic, with no zero-point energy unless they say so. PET-MAD ran with D3 dispersion. The slab is Al48Ti36, with its lowest 48 atoms held, in a cell of 1.37 nm² by 25 Å, with a dipole correction. Its k-mesh is 2×2 shifted for structures and 3×3 for energies, which are extrapolated from a Gaussian smearing of 0.2 eV. Each energy had a search for lower electronic states. rev-vdW-DF2's also tested for a magnet, and the other methods have spin only where it found one. In a bond or a structure the slab's atoms are marked (s) and the layer's (l), and z is from the slab's highest atom under the layer alone. Atoms count as bonded within 1.22 times the sum of their covalent radii plus 0.1 Å, and hollows of different stacking aren't told apart. Wavenumbers are with the slab held still, so by the reduced mass the stretch of a bond to one of its atoms is too low, by up to about half where that atom is much the lighter. The layer is held still too, so the stretch of a heavy atom's bond to one of its light atoms can be several times too low. The layer's copies are spectators, and whatever the equation names is added to them. Every structure has that same count, which stay whole on the slab but are arranged anew, and its energy is taken against the layer alone, as its own search arranged it, which needn't be the lowest way. What is added can squeeze the spectators into the rest of a small cell, which can cost more than on a wide face at this coverage. Only a metal atom that is added, bare or in a complex, may bond to spectators, and not if one of its ligands is their like. Any other bond to one counts as another species, and so as another step. Whether such a layer would form, or last at a process's temperature, isn't tested here. Each reactant and product is at its lowest found, in a cell of its own with the whole layer. But Ti(CH3)Cl3* was sought by landing the free molecule, so a lower form may lie behind a barrier. A path may pass through such a form, and the values still count from the given one.", "the_layer_alone_in_rev-vdW-DF2": {"copies_by_their_bonds": {"H to 1 Al and 2 Ti": 12}}, "search": "The learned potential PET-MAD began 18 scans and 40 guesses with the bonds half made, tried tops in 112 further arrangements of the spectators, and refined the lowest. DFT tried 2 of its lowest paths, and a lower one may exist. Moves between sites, of the spectators too, are taken to be faster than the step.", "known_errors": ["Against 15 barriers of small molecules on Ru, Rh, Ir and NiAl, derived from measurements (three are those of functionals that match molecular beams, one of them RPBE), the mean absolute error was 0.41 eV (46% of the mean size) in rev-vdW-DF2, 0.50 (55%) in r²SCAN+rVV10, 0.35 (39%) in optB88-vdW and 0.16 (18%) in RPBE. On average rev-vdW-DF2 put the 7 from the gas 0.56 eV (77%) too low, the 5 splittings on the surface 0.29 eV (31%) too low and the 3 recombinations 0.28 eV (22%) too high. In rev-vdW-DF2, 29 differences between them of over 0.2 eV (0.87 on average) were 58% off, and 86% had the right sign. So rev-vdW-DF2 missed our pass mark (0.2 eV and 25%, with differences under 50% off and 85% right in sign). RPBE met it. Trends between faces are barely tested. No measured case had a halogen, a precursor or a large ligand, or was on Mo or a silicide.", "In all 26 whole reactions that were checked against tabulated enthalpies (of metal halides, carbonyls and RuO₄), all four methods put the way from the gaseous precursor to the film too far uphill, by a mean 1.6 to 1.9 eV a molecule (47% to 57% of the mean size). Their spread doesn't show this error, and how it's shared among the steps is unknown.", "That check is of clean faces. Among spectators only two values were checked, water's binding among O on Ru and CO's barrier to burning among O on Rh (with 0.44 of a layer, against the measured 0.5), and the mean absolute error was 0.18 eV (20% of the mean size) in rev-vdW-DF2, 0.33 (37%) in r²SCAN+rVV10, 0.18 (21%) in optB88-vdW and 0.27 (30%) in RPBE. These are too few for a pass.", "A lower arrangement may exist. A fragment that is no step's reactant has seldom had such a start.", "Of 161 random states and tops on covered faces, a search twice as long from another seed found one lower by over 0.1 eV for 29 (18%), by 1.12 eV at most, and only a higher one for 25. It found one for 1 of the 2 that had none.", "In 14 random cases with no spin in the narrower cells, VASP's r²SCAN+rVV10 gave the saddles' heights over their two ends within 0.008 eV of this program's on average (1.0% of their mean size), and 0.04 eV at worst."], "outcome": "On the lowest proposed path DFT couldn't converge this step's saddle, so the barrier is only an estimate, which may be too high or too low. The top is no stationary point: DFT relaxed it with its reacting coordinates held where PET-MAD's path was highest, and with springs on any other bond within the adsorbate that was about to part. Its distances from the slab were held too, as a first relaxation slid away from that point or was otherwise unsound. ", "top_above_the_reactants_eV": {"clean": {"rev-vdW-DF2": 2.23, "r²SCAN+rVV10": 2.43, "optB88-vdW": 2.28, "RPBE": 2.04}}, "in_rev-vdW-DF2": {"apart": {"Ti(CH3)Cl3*": "Ti to 4 Al and 1 Ti; C to 1 Al; Cl to 1 Al (×3)", "H*": "H to 1 Al and 2 Ti"}, "at_the_top": {"bonds_to_the_slab_Å": {"Ti1–Al(s)": [2.68, 2.8, 2.85, 2.88], "Ti1–Ti(s)": [2.81], "C2–Al(s)": [2.15], "Cl6–Al(s)": [2.36]}, "own_bonds_Å": {"Ti1–C2": 2.26, "C2–H3": 1.11, "C2–H4": 1.1, "C2–H5": 1.1, "Ti1–Cl6": 2.47, "Ti1–Cl8": 2.29, "Cl7–H9": 1.31}, "bader_charge_e": -0.86, "bader_charges_e": {"Ti1": 1.24, "C2": -0.73, "H3": 0.0, "H4": 0.04, "H5": 0.03, "Cl6": -0.78, "Cl7": -0.33, "Cl8": -0.63, "H9": 0.3}, "work_function_eV": {"the_layer_alone": 3.82, "with_it": 4.65}, "moment_of_the_cell_μB": 0.64, "to_the_nearest_spectators_Å": ["H4–H(l) 2.47", "Cl8–H(l) 3.11", "Cl6–H(l) 3.27"], "structure_Å": "Ti1 0.00 0.00 1.56; C2 1.66 -1.34 2.30; H3 1.50 -0.54 3.06; H4 2.76 -1.46 2.32; H5 1.22 -2.27 2.69; Cl6 -1.66 -1.57 2.50; Cl7 3.15 1.76 3.29; Cl8 -0.55 1.80 2.85; H9 1.87 2.05 3.33; Ti(s) -0.15 0.00 -1.25; Al(s) 1.81 -1.40 0.15; Al(s) -2.01 -1.48 0.17; Al(s) 1.78 1.47 -0.03; Al(s) -1.97 1.46 0.06; H(l) 3.66 -1.30 0.03; H(l) -2.06 4.38 1.98; H(l) -3.86 -1.35 0.09"}}, "doubts": ["Some of these results are doubtful; see the notes after them."], "notes_on_the_results": {"doubts": ["Ti(CH3)Cl3* has a moment, but r²SCAN+rVV10 would make the whole slab a magnet. So that method ran without spin, and its energy includes rev-vdW-DF2's change with spin, of -0.02 eV.", "The top has a moment, but r²SCAN+rVV10 would make the whole slab a magnet. So that method ran without spin, and its energy includes rev-vdW-DF2's change with spin, of -0.04 eV.", "The clean face's top has a moment, but r²SCAN+rVV10 would make the whole slab a magnet. So that method ran without spin, and its energy includes rev-vdW-DF2's change with spin, of -0.01 eV.", "The clean face's top has a moment in RPBE that differs from rev-vdW-DF2's by over 2 μB, so that energy may include the slab's own magnetism."]}, "run_times": ["a search for a fragment's layers with the learned potential PET-MAD (116 atoms): 2,488 s on 16 vCPUs (AMD EPYC).", "anneals by molecular dynamics, and relaxations with a learned potential, and not DFT (96 atoms): 141 s on one shared H100.", "relaxations with a learned potential, and not DFT (96 atoms): 1 s on one shared H100.", "rev-vdW-DF2 relaxation of a slab in our DFT code, 5 runs (96 atoms): 57 to 86 s each on 16 vCPUs (AMD EPYC, Intel Xeon).", "rev-vdW-DF2 single point on a slab in our DFT code, with a search for lower electronic states, 4 runs (96 to 105 atoms): 23 to 331 s each on 16 vCPUs (AMD EPYC, Intel Xeon).", "a search for a fragment's poses with the learned potential PET-MAD (92 atoms): 930 s on 16 vCPUs (AMD EPYC).", "a search for a step's saddles with the learned potential PET-MAD, 2 runs (93 to 105 atoms): 1,636 to 2,489 s each on 16 vCPUs (AMD EPYC, Intel Xeon).", "a search for a fragment's poses among spectators with the learned potential PET-MAD (104 atoms): 448 s on 16 vCPUs (AMD EPYC).", "rev-vdW-DF2 search for a saddle and its ends in our DFT code, with the learned potential PET-MAD choosing the steps, 2 runs (105 atoms): 1,595 to 8,007 s each on 16 vCPUs (AMD EPYC, Intel Xeon).", "r²SCAN+rVV10 single point on a slab in our DFT code, with a search for lower electronic states, 2 runs (96 to 105 atoms): 142 to 485 s each on 16 vCPUs (AMD EPYC, Intel Xeon).", "optB88-vdW single point on a slab in our DFT code, with a search for lower electronic states (96 atoms): 64 s on 16 vCPUs (Intel Xeon).", "RPBE single point on a slab in our DFT code, with a search for lower electronic states (96 atoms): 41 s on 16 vCPUs (AMD EPYC).", "rev-vdW-DF2 relaxation of a held top in our DFT code, with the learned potential PET-MAD choosing the steps (105 atoms): 485 s on 16 vCPUs (Intel Xeon).", "rev-vdW-DF2 single point on a slab in our DFT code, with a search for lower electronic states (105 atoms): 199 s on 32 vCPUs (Intel Xeon).", "optB88-vdW single point on a slab in our DFT code, with a search for lower electronic states (105 atoms): 187 s on 32 vCPUs (Intel Xeon).", "RPBE single point on a slab in our DFT code, with a search for lower electronic states (105 atoms): 302 s on 32 vCPUs (Intel Xeon).", "rev-vdW-DF2 force constants of an adsorbate by finite differences in our DFT code, 2 runs (105 atoms): 2,107 to 2,279 s each on 16 vCPUs (Intel Xeon)."]}